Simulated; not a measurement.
{"step": "Ru(CH2CHCHCH2)* → Ru* + CH2CHCHCH2*", "face": "Ru(10-11)", "about": "Part of a network of reactions for the thermal atomic layer deposition of Ru on itself. The slab was cut from the crystal at rev-vdW-DF2's lattice (a = 2.711, c = 4.276 Å), and is 6.5 Å thick, with its lowest 50% of atoms held. In rev-vdW-DF2 its surface energy is 10% above that of the lowest face that was tried, (0001). In rev-vdW-DF2's tests of this slab with Cl, CO and an adatom, a finer k-mesh than the energies' moved an energy of adsorption by up to 0.02 eV (1.0%), a wider cell (where the site was the same) by 0.008 eV (0.4%), and more held layers by 0.09 eV (4.8%), where the percentages are of those energies' mean size.", "method": "Plane-wave PAW DFT in our DFT code. rev-vdW-DF2 made the structures and vibrations, from starts that learned potentials proposed, and r²SCAN+rVV10, optB88-vdW and RPBE are single points on those structures. optB88-vdW is close kin to rev-vdW-DF2, so their agreement shows little, and RPBE has no dispersion, so it binds large fragments too weakly. A star marks what is adsorbed. Each fragment is alone in its cell on a clean face, where a film that grows is crowded and rough. Energies are electronic, with no zero-point energy unless they say so. The slab is Ru56, with its lowest 28 atoms held, in a cell of 0.93 nm² by 25 Å, with a dipole correction. Its k-mesh is 2×2 shifted for structures and 3×3 for energies, which are extrapolated from a Gaussian smearing of 0.2 eV. Each energy had a search for lower electronic states. rev-vdW-DF2's also tested for a magnet, and the other methods have spin only where it found one. Wavenumbers are with the slab held still, so by the reduced mass the stretch of a bond to one of its atoms is too low, by up to about half where that atom is much the lighter. Reactants and products are each at their lowest found, and apart, from runs that aren't among those timed here. Atoms count as bonded within 1.22 times the sum of their covalent radii plus 0.1 Å, and hollows of different stacking aren't told apart.", "search": "The learned potential PET-MAD began 32 scans, and refined the lowest, which it also tried at 24 other places. Another learned potential climbed from 32 copies of the lowest tops. DFT tried 2 of the lowest paths, and a lower one may exist. Moves between sites and conformers are taken to be faster than the step. One calculator jumped between all these structures, which is the likely cause of any warning on its trajectory's energy.", "known_errors": ["Against 15 barriers of small molecules on Ru, Rh, Ir and NiAl, derived from measurements (three are those of functionals that match molecular beams, one of them RPBE), the mean absolute error was 0.41 eV (46% of the mean size) in rev-vdW-DF2, 0.50 (55%) in r²SCAN+rVV10, 0.35 (39%) in optB88-vdW and 0.16 (18%) in RPBE. On average rev-vdW-DF2 put the 7 from the gas 0.56 eV (77%) too low, the 5 splittings on the surface 0.29 eV (31%) too low and the 3 recombinations 0.28 eV (22%) too high. In rev-vdW-DF2, 29 differences between them of over 0.2 eV (0.87 on average) were 58% off, and 86% had the right sign. So rev-vdW-DF2 missed our pass mark (0.2 eV and 25%, with differences under 50% off and 85% right in sign). RPBE met it. Trends between faces are barely tested. No measured case had a halogen, a precursor or a large ligand, or was on Mo or a silicide.", "In all 26 whole reactions that were checked against tabulated enthalpies (of metal halides, carbonyls and RuO₄), all four methods put the way from the gaseous precursor to the film too far uphill, by a mean 1.6 to 1.9 eV a molecule (47% to 57% of the mean size). Their spread doesn't show this error, and how it's shared among the steps is unknown.", "A random 162 steps were searched again on PET-MAD alone, about three times as hard and from another seed. In rev-vdW-DF2 its top was over 0.1 eV lower (about 14% of a typical barrier) in 24, and that much higher in 11. Only 10 of the lower ones were converged saddles that lead to the products, and those were at most 0.5 eV lower.", "As a test of the program alone, VASP made r²SCAN+rVV10 single points on the same structures for 1099 steps of smaller fragments without spin. Its barriers differed from our DFT code's by a mean 0.004 eV (0.6% of their mean size), and by at most 0.03."], "outcome": "The top is a saddle that was converged on DFT's forces, with a negative curvature along its mode. DFT relaxations from its two sides gave the structures before and after it. Those could stop at 0.05 eV/Å, so either may be a shelf and no true minimum.", "top_above_the_reactants_eV": {"rev-vdW-DF2": 0.32, "r²SCAN+rVV10": 0.33, "optB88-vdW": 0.38, "RPBE": 0.48, "range": "0.16 eV, 42% of their mean size (0.06 eV without RPBE)"}, "reaction_energy_eV": {"rev-vdW-DF2": -0.16, "r²SCAN+rVV10": -0.19, "optB88-vdW": -0.04, "RPBE": 0.08, "range": "0.27 eV, 230% of their mean size (0.15 eV without RPBE)", "signs": "differ, but only by RPBE's"}, "rates": {"about": "By transition-state theory, at kT/h over the highest in free energy of the top and the two sides, with no tunnelling, diffusion or count of equivalent paths. Where two fragments meet, a constant is per site, and is to be multiplied by both coverages. The adsorbate's atoms vibrate harmonically on a rigid slab, with imaginary modes and those under 50 cm⁻¹ raised to that, which understates the entropy of what is loosely bound.", "°C": [200, 300, 400], "forward": {"rev-vdW-DF2_zero_point_change_to_the_top_eV": -0.06, "rev-vdW-DF2_prefactor_over_the_top_at_300_°C_per_s": "1.9e+12", "log10_rate_constant_per_s": {"rev-vdW-DF2": [9.5, 10.0, 10.3], "r²SCAN+rVV10": [9.4, 9.9, 10.3], "optB88-vdW": [8.9, 9.5, 9.9], "RPBE": [7.7, 8.6, 9.1], "range": [1.8, 1.4, 1.2], "range_without_RPBE": [0.6, 0.5, 0.4]}}, "backward": {"rev-vdW-DF2_zero_point_change_to_the_top_eV": 0.0, "rev-vdW-DF2_prefactor_over_the_top_at_300_°C_per_s": "4.8e+12", "log10_rate_constant_per_s": {"rev-vdW-DF2": [7.4, 8.4, 9.1], "r²SCAN+rVV10": [7.1, 8.1, 8.8], "optB88-vdW": [8.2, 9.0, 9.6], "RPBE": [8.3, 9.1, 9.6], "range": [1.2, 1.0, 0.8], "range_without_RPBE": [1.1, 0.9, 0.8]}}}, "in_rev-vdW-DF2": {"apart": {"Ru(CH2CHCHCH2)*": "Ru to 4 Ru; C to 2 Ru; C to 1 Ru", "Ru*": "Ru to 4 Ru", "CH2CHCHCH2*": "C to 2 Ru (×4); H to 1 Ru"}, "along_the_path": {"before": {"eV_against_the_top_on_the_structures_mesh": -0.17, "parting_Ru1–C9_Å": 2.12, "bonded": "Ru to 5 Ru; C to 2 Ru; C to 1 Ru (×2)"}, "top": {"eV_against_the_top_on_the_structures_mesh": 0.0, "parting_Ru1–C9_Å": 2.24, "bonded": "Ru to 5 Ru; C to 2 Ru; C to 1 Ru (×3)"}, "after": {"eV_against_the_top_on_the_structures_mesh": -0.41, "parting_Ru1–C9_Å": 4.12, "bonded": "Ru to 4 Ru; C to 2 Ru (×4); H to 1 Ru"}}, "at_the_top": {"bonds_to_the_slab_Å": {"Ru1–Ru(s)": [2.33, 2.34, 2.78, 2.8, 2.99], "C2–Ru(s)": [2.21, 2.38], "C5–Ru(s)": [2.16], "C7–Ru(s)": [2.2], "C9–Ru(s)": [2.53]}, "own_bonds_Å": {"C2–C5": 1.44, "C5–C7": 1.46, "Ru1–C9": 2.24, "C7–C9": 1.45}, "bader_charge_e": -0.4, "bader_charges_e": {"Ru1": 0.07, "C2": -0.23, "C5": -0.1, "C7": -0.11, "C9": -0.23}, "work_function_eV": {"clean": 5.2, "with_it": 4.3}, "d_band_centre_of_the_bonded_atoms_when_clean_eV": -1.38, "largest_move_of_a_slab_atom_Å": 0.2, "wavenumbers_cm-1": "192i 77 116 151 165 201 283 307 333 371 410 494 617 693 737 781 865 900 984 996 1112 1133 1158 1258 1337 1356 1395 2577 2717 2964 3007 3057 3060", "structure_Å": "Ru1 0.00 0.00 1.41; C2 4.25 2.98 1.79; H3 4.34 3.98 2.22; H4 5.24 2.42 1.80; C5 3.10 2.19 2.17; H6 2.32 2.69 2.75; C7 3.11 0.73 2.19; H8 4.08 0.25 2.39; C9 1.92 0.01 2.57; H10 2.06 -0.98 3.02; H11 1.19 0.65 3.15; Ru(s) 0.56 -1.50 -0.29; Ru(s) 0.55 1.53 -0.28; Ru(s) 2.72 -0.03 0.17; Ru(s) -2.05 -1.33 0.08; Ru(s) -2.04 1.38 0.07; Ru(s) 5.50 2.72 -0.22; Ru(s) 2.82 2.78 0.11"}}, "run_times": ["a search for a fragment's poses with the learned potential PET-MAD (67 atoms): 1,157 s on 16 vCPUs (Intel Xeon).", "a search for a step's saddles with the learned potential PET-MAD (67 atoms): 1,325 s on 16 vCPUs (Intel Xeon).", "rev-vdW-DF2 search for a saddle and its ends in our DFT code, with the learned potential PET-MAD choosing the steps (67 atoms): 840 s on 16 vCPUs (AMD EPYC).", "rev-vdW-DF2 relaxation of a slab in our DFT code (56 atoms): 27 s on 16 vCPUs (AMD EPYC).", "rev-vdW-DF2 single point on a slab in our DFT code, with a search for lower electronic states, 3 runs (56 to 67 atoms): 19 to 386 s each on 16 vCPUs (AMD EPYC).", "r²SCAN+rVV10 single point on a slab in our DFT code, with a search for lower electronic states, 2 runs (56 to 67 atoms): 107 to 167 s each on 16 vCPUs (AMD EPYC).", "optB88-vdW single point on a slab in our DFT code, with a search for lower electronic states, 2 runs (56 to 67 atoms): 51 to 68 s each on 16 vCPUs (AMD EPYC, Intel Xeon).", "RPBE single point on a slab in our DFT code, with a search for lower electronic states, 2 runs (56 to 67 atoms): 29 to 139 s each on 16 vCPUs (AMD EPYC, Intel Xeon).", "searches for saddles and their ends with a learned potential, and not DFT (67 atoms): 23 s on one shared H100.", "rev-vdW-DF2 force constants of an adsorbate by finite differences in our DFT code, 2 runs (67 atoms): 474 s each on 16 vCPUs (AMD EPYC, Intel Xeon)."]}